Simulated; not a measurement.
{"formula": "Nb3Fe8Pt", "space_group": "P3m1", "property": "orbital make-up of the electronic states", "method": {"name": "r²SCAN, with Löwdin's projections of the states", "program": "our DFT code", "known_error": "In our tests on 61 crystals, our DFT code and VASP agreed within 0.05 eV on a centre and 1 point on a share nine times in ten, but another choice of orbitals often changes a share by 10 to 60% of itself, and typically moves a centre by 0.1 eV, or by 0.3 for an early metal's d and 0.7 for a metal's p."}, "notes": ["Our DFT code projects the states on free atoms' orbitals, made orthogonal by Löwdin's method, and our own script averages over energy, so counts and shares are approximate.", "A shell's centre is the mean energy of the middle 80% of its filled states, over all its element's atoms, and its marks are the means around their 10% and 90% points. Its count includes its share of the bonds, so a formally empty shell has one too.", "Energies are from the Fermi level, and states are counted down to −12 eV, or −17 for Nb 4d. A shell may have gaps between its marks, so its centre is a mean and needn't be a level. Weight in a distant band can pull a mark far out, and the centre too.", "Densities of states are of both spins, and are converged to about 5%, except beside narrow peaks and in dips. Those at the Fermi level are averaged over about 0.1 eV, so beside a steep edge they take in its tail.", "The rest of the states lies in shells that aren't named, such as most elements' outer s, or in no orbital, as between the atoms. Most metals' empty p shells aren't projected on, so their neighbours' counts and shares take in part of that weight.", "These states are calculated without spin–orbit coupling, which would split Pt 5d.", "The remaining notes are on the crystal's structure and ground state.", "r²SCAN puts the magnetic metals Cr, Fe and Co too low in energy beside many of their compounds, so one that has been made can seem unstable, most of all where that element is among its competing phases.", "r²SCAN can give a metal moments that are too large, or that the real one lacks, and can choose the wrong order."], "caution": "The crystal's structure or ground state is in some doubt; see the notes after the results.", "values": {"filled_shells": {"Nb 4d": {"electrons_per_atom": 4.3, "centre_eV": -2.56, "lower_mark_eV": -5.0, "upper_mark_eV": -0.4}, "Fe 3d": {"electrons_per_atom": 6.7, "centre_eV": -2.64, "lower_mark_eV": -4.6, "upper_mark_eV": -0.9}, "Pt 5d": {"electrons_per_atom": 8.9, "centre_eV": -3.87, "lower_mark_eV": -5.3, "upper_mark_eV": -1.6}}, "states_at_the_fermi_level_per_eV_per_atom": 1.02, "mean_states_per_eV_per_atom_in_ranges_from_the_fermi_level": {"−1.5 to 0 eV": 1.04, "−0.3 to 0 eV": 0.92, "0 to 0.3 eV": 1.02, "0 to 1.5 eV": 0.85}, "shares_at_the_fermi_level_percent": {"Fe 3d": 49, "Nb 4d": 39, "Pt 5d": 3, "the rest": 9}, "states_at_the_fermi_level_per_eV_per_atom_of_its_element": {"Nb 4d": 1.59, "Fe 3d": 0.75, "Pt 5d": 0.42}}, "structure": {"cell": {"a": 4.85, "c": 7.896}, "sites": [["Nb", "1a", 0, 0, 0], ["Nb", "1a", 0, 0, 0.3876], ["Nb", "1b", "1/3", "2/3", 0.5233], ["Fe", "1c", "2/3", "1/3", 0.4475], ["Fe", "1c", "2/3", "1/3", 0.9494], ["Fe", "3d", 0.4976, 0.5024, 0.1993], ["Fe", "3d", 0.8351, 0.1649, 0.6989], ["Pt", "1b", "1/3", "2/3", 0.8935]], "relaxed_in": "r²SCAN", "starting_structure": "a calculated one from the Alexandria database"}, "ground_state": {"method": "r²SCAN", "program": "our DFT code", "energy_above_hull_meV_per_atom": 68, "magnetic_order": "ferrimagnetic"}, "notes_on_the_results": {"notes": ["Within 1.5 eV of the Fermi level the density of states, per eV and atom and averaged over about 0.1 eV, is highest (1.70) at −1.30 eV. Within 1.5 eV of the Fermi level it is lowest (0.52) at +1.00 eV.", "The remaining notes are on the crystal's structure and ground state.", "Another structure of this formula, one from OQMD in space group R3m, lies 17 meV per atom below the crystal."]}, "run_times": {"this_property": ["Our DFT code, r²SCAN single point with density of states (12 atoms, 405 k-points, 2,304-point k-mesh for the density of states, spin-polarised): 2.0 min on 16 vCPUs (AMD EPYC)."]}}